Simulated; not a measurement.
{"formula": "Gd3Lu13O24", "space_group": "C2", "property": "electric field gradients and quadrupole couplings", "method": {"name": "r²SCAN", "program": "dft", "known_error": "In our tests on 74 crystals, none a known magnet or with a U, 83 quadrupole couplings lay typically 10% from the measured ones, but small ones can be far off, and in four salts with nearly degenerate d orbitals Fe's Mössbauer splittings were mostly 1.6 to 3 times too large."}, "notes": ["The gradients are for atoms at rest. Vzz is the tensor's principal value of largest size. A coupling is the size of eQVzz/h, for the isotope's tabulated quadrupole moment Q (Stone, IAEA, INDC(NDS)-0833, 2021). A site's number counts its element's sites in the structure's order.", "Spin–orbit coupling is left out, which can move the gradients at and beside Gd and Lu. In our tests it moved some heavy elements' by next to nothing, and Bi's in Bi₂Se₃ by over half.", "The gradient at Gd1 and Gd2 is less sure than the known error says: in our tests on three metals, Gd's was 0.4 to 1.6 times the measured one.", "The gradients are those of the magnetic state, whose order, uneven filling of the orbitals or slight distortion can give a site a gradient or an asymmetry that the structure's symmetry forbids. Where it makes a site's atoms differ, the largest is given. An NQR line leaves out the hyperfine field of that order, which would split it.", "The remaining notes are on the crystal's structure and ground state.", "The gap in r²SCAN is typically 20 to 30% too narrow, by our tests.", "r²SCAN can choose the wrong magnetic order, or give one to a crystal that really has none."], "caution": "Some of these results are doubtful; see the notes after them.", "structure": {"cell": {"a": 14.74, "b": 10.445, "c": 10.434, "beta": 134.88}, "sites": [["Gd", "2a", 0, 0, 0], ["Gd", "4c", 0.2174, 0.5307, 0.968], ["Lu", "2a", 0, 0.4956, 0], ["Lu", "2b", 0, 0.0642, 0.5], ["Lu", "2b", 0, 0.5657, 0.5], ["Lu", "4c", 0.003, 0.7795, 0.2525], ["Lu", "4c", 0.0039, 0.283, 0.2568], ["Lu", "4c", 0.2179, 0.0317, 0.4691], ["Lu", "4c", 0.2494, 0.28, 0.7814], ["Lu", "4c", 0.2488, 0.7824, 0.7141], ["O", "4c", 0.0965, 0.4103, 0.7015], ["O", "4c", 0.0963, 0.6514, 0.991], ["O", "4c", 0.0973, 0.9114, 0.4882], ["O", "4c", 0.1015, 0.1547, 0.2144], ["O", "4c", 0.1258, 0.1429, 0.7763], ["O", "4c", 0.1287, 0.9148, 0.9754], ["O", "4c", 0.13, 0.6391, 0.4775], ["O", "4c", 0.1305, 0.4244, 0.2828], ["O", "4c", 0.1367, 0.3726, 0.0188], ["O", "4c", 0.1375, 0.6877, 0.755], ["O", "4c", 0.1425, 0.182, 0.5237], ["O", "4c", 0.1466, 0.8782, 0.2696]], "relaxed_in": "r²SCAN", "starting_structure": "a guess, made by putting other elements into another crystal's structure, and relaxing or resizing it with learned potentials"}, "values": {"sites": {"Gd1": {"Vzz_1e21_V_per_m2": -13.7, "asymmetry": 0.56, "isotope": "155Gd", "quadrupole_coupling_size_MHz": 422, "highest_NQR_line_MHz": 222}, "Gd2": {"Vzz_1e21_V_per_m2": -17.1, "asymmetry": 0.61, "isotope": "155Gd", "quadrupole_coupling_size_MHz": 525, "highest_NQR_line_MHz": 278}, "Lu1": {"Vzz_1e21_V_per_m2": -11.2, "asymmetry": 0.82, "isotope": "175Lu", "quadrupole_coupling_size_MHz": 945, "highest_NQR_line_MHz": 188}, "Lu2": {"Vzz_1e21_V_per_m2": -13.8, "asymmetry": 0.52, "isotope": "175Lu", "quadrupole_coupling_size_MHz": 1164, "highest_NQR_line_MHz": 243}, "Lu3": {"Vzz_1e21_V_per_m2": -11.7, "asymmetry": 0.79, "isotope": "175Lu", "quadrupole_coupling_size_MHz": 988, "highest_NQR_line_MHz": 198}, "Lu4": {"Vzz_1e21_V_per_m2": 25.6, "asymmetry": 0.21, "isotope": "175Lu", "quadrupole_coupling_size_MHz": 2164, "highest_NQR_line_MHz": 461}, "Lu5": {"Vzz_1e21_V_per_m2": 26.6, "asymmetry": 0.1, "isotope": "175Lu", "quadrupole_coupling_size_MHz": 2245, "highest_NQR_line_MHz": 481}, "Lu6": {"Vzz_1e21_V_per_m2": -14.4, "asymmetry": 0.41, "isotope": "175Lu", "quadrupole_coupling_size_MHz": 1218, "highest_NQR_line_MHz": 257}, "Lu7": {"Vzz_1e21_V_per_m2": -14.6, "asymmetry": 0.62, "isotope": "175Lu", "quadrupole_coupling_size_MHz": 1236, "highest_NQR_line_MHz": 254}, "Lu8": {"Vzz_1e21_V_per_m2": -14.5, "asymmetry": 0.38, "isotope": "175Lu", "quadrupole_coupling_size_MHz": 1227, "highest_NQR_line_MHz": 259}, "O1": {"Vzz_1e21_V_per_m2": 1.87, "asymmetry": 0.65, "Vzz_axis": "at 79° to its shortest bond (to Lu)", "isotope": "17O", "quadrupole_coupling_size_MHz": 1.16, "highest_NQR_line_MHz": 0.324}, "O2": {"Vzz_1e21_V_per_m2": 1.99, "asymmetry": 0.61, "Vzz_axis": "at 82° to its shortest bond (to Lu)", "isotope": "17O", "quadrupole_coupling_size_MHz": 1.23, "highest_NQR_line_MHz": 0.347}, "O3": {"Vzz_1e21_V_per_m2": 1.63, "asymmetry": 0.48, "Vzz_axis": "at 81° to its shortest bond (to Lu)", "isotope": "17O", "quadrupole_coupling_size_MHz": 1.01, "highest_NQR_line_MHz": 0.29}, "O4": {"Vzz_1e21_V_per_m2": 1.71, "asymmetry": 0.2, "Vzz_axis": "at 30° to its shortest bond (to Lu)", "isotope": "17O", "quadrupole_coupling_size_MHz": 1.06, "highest_NQR_line_MHz": 0.315}, "O5": {"Vzz_1e21_V_per_m2": 1.62, "asymmetry": 0.49, "Vzz_axis": "at 31° to its shortest bond (to Lu)", "isotope": "17O", "quadrupole_coupling_size_MHz": 1.0, "highest_NQR_line_MHz": 0.288}, "O6": {"Vzz_1e21_V_per_m2": 1.3, "asymmetry": 0.7, "Vzz_axis": "at 46° to its shortest bond (to Lu)", "isotope": "17O", "quadrupole_coupling_size_MHz": 0.806, "highest_NQR_line_MHz": 0.224}, "O7": {"Vzz_1e21_V_per_m2": 1.45, "asymmetry": 0.48, "Vzz_axis": "at 78° to its shortest bond (to Lu)", "isotope": "17O", "quadrupole_coupling_size_MHz": 0.896, "highest_NQR_line_MHz": 0.258}, "O8": {"Vzz_1e21_V_per_m2": 1.51, "asymmetry": 0.2, "Vzz_axis": "at 80° to its shortest bond (to Lu)", "isotope": "17O", "quadrupole_coupling_size_MHz": 0.933, "highest_NQR_line_MHz": 0.277}, "O9": {"Vzz_1e21_V_per_m2": 1.26, "asymmetry": 0.64, "Vzz_axis": "at 81° to its shortest bond (to Lu)", "isotope": "17O", "quadrupole_coupling_size_MHz": 0.782, "highest_NQR_line_MHz": 0.22}, "O10": {"Vzz_1e21_V_per_m2": 1.26, "asymmetry": 0.62, "Vzz_axis": "at 81° to its shortest bond (to Lu)", "isotope": "17O", "quadrupole_coupling_size_MHz": 0.779, "highest_NQR_line_MHz": 0.219}, "O11": {"Vzz_1e21_V_per_m2": 1.54, "asymmetry": 0.44, "Vzz_axis": "at 81° to its shortest bond (to Lu)", "isotope": "17O", "quadrupole_coupling_size_MHz": 0.955, "highest_NQR_line_MHz": 0.277}, "O12": {"Vzz_1e21_V_per_m2": 1.58, "asymmetry": 0.68, "Vzz_axis": "at 79° to its shortest bond (to Lu)", "isotope": "17O", "quadrupole_coupling_size_MHz": 0.979, "highest_NQR_line_MHz": 0.273}}}, "ground_state": {"method": "r²SCAN", "program": "dft", "energy_above_hull_meV_per_atom": 6, "magnetic_order": "ferrimagnetic", "kind_of_order_is_decided_in_this_method": false}, "notes_on_the_results": {"notes": ["By Löwdin's projections, O1's p orbital along the axis of Vzz holds 1.66 electrons, and the two across it 1.68 each on average; O2's p orbital along the axis of Vzz holds 1.65 electrons, and the two across it 1.68 each on average; O4's p orbital along the axis of Vzz holds 1.66 electrons, and the two across it 1.67 each on average. These counts move charge from anions to cations, so they compare only between sites with like neighbours, and to about 0.03 electron. In our tests an imbalance of under 0.2 electron followed the gradient poorly.", "Where the asymmetry is near 1, Vzz's sign and axis say little.", "The remaining notes are on the crystal's structure and ground state.", "The magnetic order is undecided, since the lowest states are too close to rank with confidence."]}, "run_times": {"this_property": ["r²SCAN single point with electric field gradients (40 atoms, 72 k-points, spin-polarised): 3.8 min on 16 vCPUs (AMD EPYC).", "r²SCAN single point (40 atoms, 72 k-points, spin-polarised): 5.0 min on 16 vCPUs (AMD EPYC).", "Together these used 2.4 vCPU-hours."]}}